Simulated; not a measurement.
{"formula": "Sr4BiPI2", "space_group": "P2/m", "property": "Bader charges", "method": {"name": "r²SCAN+rVV10, with Bader's analysis of the density", "program": "our DFT code", "known_error": "In our tests on over 100 crystals, our DFT code's and VASP's mean charges of an element differed by 0.01 e in the median, and by about 0.3 e at most, in perchlorates, where our DFT code's match a calculation with all the electrons."}, "notes": ["A Bader charge is not an oxidation state: in a salt it's usually smaller, and in an alloy it also counts how the atoms share the space.", "Our own script averages the atoms' charges, and gives any maximum of the density on a bond between two like atoms of a non-metal or metalloid to those atoms.", "The values leave out spin–orbit coupling.", "The remaining notes are on the crystal's structure and ground state.", "The ground state's two gaps alone don't show whether spin–orbit coupling has inverted the bands.", "Without spin–orbit coupling, the gap in r²SCAN+rVV10 of a compound of Pb, Bi or Po can be far wider than the real one, as it is in PbTe and Bi₂Te₃.", "With spin–orbit coupling a gap in r²SCAN+rVV10 is usually too narrow, unless the bands are inverted, so it needn't be nearer the real one than the gap without."], "structure": {"cell": {"a": 8.156, "b": 4.685, "c": 8.256, "beta": 109.25}, "sites": [["Sr", "2m", 0.2799, 0, 0.7981], ["Sr", "2n", 0.2535, 0.5, 0.2077], ["Bi", "1a", 0, 0, 0], ["P", "1e", 0.5, 0.5, 0], ["I", "1f", 0, 0.5, 0.5], ["I", "1g", 0.5, 0, 0.5]], "relaxed_in": "r²SCAN+rVV10", "starting_structure": "a calculated one from the Alexandria database"}, "values": {"mean_charges_e": {"Sr": 1.44, "Bi": -1.94, "P": -2.07, "I": -0.87}, "mean_basin_volumes_Å3": {"Sr": 21.5, "Bi": 56.8, "P": 46.0, "I": 54.5}}, "ground_state": {"method": "r²SCAN+rVV10", "program": "our DFT code", "energy_above_hull_meV_per_atom": 29, "magnetic_order": "none"}, "run_times": {"this_property": ["Our DFT code, r²SCAN+rVV10 single point with Bader charges (8 atoms, 120 k-points): 47 s on 4 vCPUs (Intel Xeon)."]}}